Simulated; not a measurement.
{"formula": "KCa2Ta3O10", "space_group": "P4/mmm", "property": "spin–orbit splittings at the band edges", "method": {"name": "r²SCAN with spin–orbit coupling", "program": "dft", "known_error": "In our tests on 11 semiconductors with no atom heavier than tellurium, r²SCAN's split-off energies were typically 5% under the measured ones (in Carrier and Wei, arXiv:cond-mat/0403409), while its gaps are usually too narrow, and its spin splittings have had only one test against measurement (Sakano et al., arXiv:1205.3005)."}, "notes": ["The bands, and so the gap, were made self-consistent with spin–orbit coupling, with no atom moved.", "The crystal has an inversion, which with time reversal keeps every level twofold, so no band's spins are split.", "Coordinates of k are in the reciprocal axes of the conventional cell.", "The remaining notes are on the crystal's structure and ground state.", "The gap in r²SCAN is typically 20 to 30% too narrow, by our tests."], "caution": "The crystal's structure or ground state is in some doubt; see the notes after the results.", "values": {"r²SCAN_gap_without_the_coupling_eV": 2.74, "r²SCAN_gap_with_the_coupling_eV": 2.72, "valence_top_at": "M", "conduction_bottom_at": "near k = (0, 0, 0.42)", "valence_spin_splitting_meV": 0, "valence_spin_splitting_coefficient_α_eV_Å": 0, "conduction_spin_splitting_meV": 0, "conduction_spin_splitting_coefficient_α_eV_Å": 0}, "structure": {"cell": {"a": 3.896, "c": 15.029}, "sites": [["K", "1a", 0, 0, 0], ["Ca", "2g", 0, 0, 0.3492], ["Ta", "1d", 0.5, 0.5, 0.5], ["Ta", "2h", 0.5, 0.5, 0.2168], ["O", "2e", 0, 0.5, 0.5], ["O", "2h", 0.5, 0.5, 0.0985], ["O", "2h", 0.5, 0.5, 0.3701], ["O", "4i", 0, 0.5, 0.2454]], "relaxed_in": "r²SCAN", "starting_structure": "a guess, made by putting other elements into a known structure and scaling its cell"}, "ground_state": {"method": "r²SCAN", "program": "dft", "energy_above_hull_meV_per_atom": 71, "magnetic_order": "none"}, "notes_on_the_results": {"notes": ["Without the coupling, the conduction edge at Γ has three levels within 289 meV. With it, the second pair of levels there lies 280 meV higher than the first, and the third 302 meV higher. The closest fit to one threefold level has a split-off energy of 14 meV. That doesn't count as a value, since the fit misses one of the levels by 8.6 meV.", "Without the coupling, the valence edge isn't a threefold level that lies clear of the other bands, so it gets no split-off energy.", "The remaining notes are on the crystal's structure and ground state.", "Another structure of this formula, one from the Materials Project in space group Amm2, lies 8 meV per atom below the crystal."]}, "run_times": {"this_property": ["r²SCAN+SOC single point with band energies (16 atoms, 36 k-points, with a search for the band edges over many further k-points): 23 s on 16 vCPUs (Intel Xeon)."]}}